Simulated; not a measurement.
{"subject": "InAs with Sn on 6.25% of the In sites (1.1×10²¹ cm⁻³)", "series": ["Dopants on 6.25% of the In sites of InAs (1.1×10²¹ cm⁻³)", "Sn on In in InAs"], "host": {"name": "InAs", "space_group": "F-43m", "conventional_vectors_ang": {"a": [6.082, 0.0, 0.0], "b": [0.0, 6.082, 0.0], "c": [0.0, 0.0, 6.082]}, "about": "Its lattice was relaxed beforehand in our DFT code, with r²SCAN+rVV10.", "conduction_edge_at": "Γ", "valence_edge_at": "Γ"}, "cell": {"about": "One neutral dopant in a periodic cell with the undoped lattice, so the dopants form an ordered array, all of them substitutional, with no pairs, clusters or compensating defects. It doesn't show whether so much can be dissolved, or how much of it would be active in a real sample. In particular, one neutral dopant can't form a negative DX centre by taking another's electron.", "formula": "In15As16Sn", "nearest_dopants_apart_ang": 10.5, "vectors_ang": [[-6.082, 6.082, 6.082], [6.082, -6.082, 6.082], [6.082, 6.082, -6.082]]}, "structure": {"method": "r²SCAN in VASP 6.6.1 (our patched build), on a k-mesh of 3×3×3, through Γ, with our own optimiser. PBEsol first relaxed 6 starts with no symmetry in a cell of 64 atoms: the dopant on its site, with its neighbours moved out or in, with a bond broken in either of two ways, and shaken. r²SCAN then relaxed the lowest few there, each with the symmetry that it nearly had, and the best once more with no symmetry and a bond stretched. The lowest, and up to three others that might be lower at this concentration, were then relaxed in this cell. A form with less symmetry is taken only if it's lower by about 0.03 eV. In r²SCAN, a dopant whose valence differs from the replaced atom's began with a moment, and unless one is given lost it, or was lower without it. A hybrid's own relaxation, which wasn't run, might trap a carrier that this leaves free.", "site": "In site, beside 4 As", "point_group": "-43m", "keeps_the_site's_symmetry": true, "dopant's_move_ang": 0.0, "bonds_ang": ["As 2.663", "As 2.663", "As 2.663", "As 2.663"], "the_replaced_atom's_bonds_ang": ["As 2.634", "As 2.634", "As 2.634", "As 2.634"], "atoms_near_the_dopant_ang": ["Sn 0.000 0.000 0.000", "As 1.537 -1.538 -1.537", "As -1.538 1.537 -1.537", "As -1.538 -1.538 1.538", "As 1.537 1.538 1.538"]}, "lattice_strain": {"method": "r²SCAN in VASP 6.6.1 (our patched build): the doped cell's stress, less the undoped cell's and corrected for the plane waves' cutoff and the forces left on its atoms, over the host's stiffness. This is the strain that would free the cell, to first order, averaged over the dopant's orientations. It includes the free carriers' own effect. The bands below are at the undoped lattice, and the gap's further change is the undoped host's under this strain, in r²SCAN.", "known_error": "Against measured lattices, for 17 dopants in Si, Ge, diamond, GaAs, GaSb and two oxides, the median error in the strain over the dopants' density was 0.25 Å³, or 9%, with every sign right, which passed our check. In those oxides, Nb's in SrTiO₃ was 1% too large, and Sn's in In₂O₃ 37% too small. It has no layered host. ", "mean_linear_strain_percent": 0.347, "linear_strain_over_the_dopants'_density_ang3": 3.12, "gap's_further_change_eV": -0.057}, "bands": {"method": "Each method is a self-consistent run in VASP 6.6.1 (our patched build) on the structure above, with a Gaussian smearing of 0.08 eV and no spin–orbit coupling. Our own script unfolds its orbitals by projecting them on the host's Bloch states. A doped cell's band edge is where most of the weight of the host's edge state has gone, so the dopant's own states may lie in the gap beyond it. Where the dopant splits degenerate states, an edge or valley is the mean of those that fold onto one k-point of the cell. Changes are from the same cell with no dopant, and an edge's own shift is against the mean potential at the cores of the host's atoms beyond the dopant's neighbours. A share on an atom is that of the weight within all the atoms' spheres. Carriers count as free where over half of their orbital (or 35%, if that gives a whole number of them) lies on the host's few states nearest the edge, or nearly all on its nearest dozen, and the edge itself holds some. Two filled orbitals that share one such state evenly count as one. The plane waves reach 330 eV, with the PAW files As_GW, In_d_GW and Sn_d. The undoped host's Fermi surface for that many carriers comes from fine k-meshes of its primitive cell, in the same method, at 0 K, and gives the rigid bands' values. The unfolded band's shift and slope at 4 pairs of k-points then give the values with the dopant, and those with the same carriers in a uniform background in its place. Those points lie away from the array's Bragg planes, on HSE06's surface for the nearest of 0.5, 1, 2 or 3 carriers in the cell. An ordered array also slows an orbital just by mixing in the host's states that it folds nearby, as a random alloy wouldn't. So the slope is divided by that which the same mixture of up to 14 of the nearest would have in the rigid bands. The Fermi level and the edges keep the array's repulsion between those states, except among nearly level ones, whose mean is taken. The optical mass is ne²/ε₀ωp², with ωp unscreened, so a measured plasma edge lies lower by about √ε∞. It has no enhancement by phonons. None of these functionals has the carriers' dynamical screening, which narrows a real doped crystal's gap, and only the hybrid has part of their exchange. The absorption edge is the lowest vertical transition that the carriers don't block, whether or not it's allowed, with no excitons or band tails. The band that holds no carriers is taken to shift as its edge does. The array folds host states near the conduction edge onto each other, and the dopant's self-consistent potential mixes them. The scattering potential is the root-mean-square matrix element between those that first become nearly level, about 1.19 eV from the edge and 1.03 Å⁻¹ apart, times the cell's volume. Where a second band is nearly level at the same wavevector, the mean includes the element with it too, which may be zero by symmetry. In the Born approximation the rate of scattering between them goes as its square. It isn't a mobility, and says nothing of scattering between other states. It's left out where the dopant mixes them strongly with further levels.", "known_error": "The masses missed our check against measured plasma energies: for 10 pairs of host and dopant, HSE06's median error was 32%, and the meta-GGAs' 19 to 34%. In HSE06, Mo in In₂O₃ got no mass, and counts as a miss. P in Ge was within 1%, Sn in In₂O₃ about 10% too light, C in GaAs 45% too heavy, and Nb in SrTiO₃ 65% too light. Two labs' masses for Al in ZnO themselves differ by a factor of 1.8. The rise of the absorption edge, or of the Fermi level over the valence edge, missed our check: for 10 donors in oxides and GaN, HSE06's was always above the measured one, by a median of 0.24 eV, or 82%, and the meta-GGAs' by 0.23 to 0.29 eV. It had the right order in 39 of the 41 pairs of one lab's samples that differ by over 0.05 eV. The gap's narrowing by carriers missed our check: for Si in β-Ga₂O₃ and Zn in GaAs, HSE06 gave only about 12% of that inferred from measurements, and the meta-GGAs about 5%. In our tests on F in ZnO and Al in Si, a cutoff of 620 eV with finer grids moved the meta-GGAs' change of gap, Fermi level and mass by at most 1%. For Al in 54 atoms of Si, a finer k-mesh moved HSE06's by 3%, 1% and under 1%. The array's shape matters. For 147 dopants in two shapes of cell, scaled to one concentration, r²SCAN's change of gap differed by a median of 0.012 eV (28% of it), and for one in ten by over 0.04 eV, or more than its own size. Between two shapes of cell, for 120 donors and acceptors in r²SCAN, the dopant's effect on the Fermi level differed by a median of 0.006 eV (2% of its depth), and for one in ten by over 0.04 eV (9%). Its effect on the mass differed by under 4% of the mass for nine in ten. ", "HSE06, a screened hybrid": {"k_mesh": "2×2×2, shifted off Γ", "spin": "It was run without spin.", "outcome": "Each dopant gives 1 free electron to the host's conduction band, or 1.1×10²¹ cm⁻³.", "undoped_gap_eV": 0.377, "gap_change_eV": -0.13, "conduction_edge": {"shift_eV": -0.203, "weight_kept_percent": 97, "on_the_dopant_percent": 4.5}, "valence_edge": {"shift_eV": -0.074, "weight_kept_percent": 99, "on_the_dopant_percent": 1.1}, "free_electrons": {"with_the_dopant": {"fermi_level_above_the_conduction_edge_eV": 1.439, "fermi_level_above_the_valence_edge_eV": 1.687, "absorption_edge's_rise_eV": 1.419, "optical_mass_in_electron_masses": 0.253, "unscreened_plasma_energy_eV": 2.46}, "undoped_in_a_uniform_background": {"gap_change_eV": -0.055, "fermi_level_above_the_conduction_edge_eV": 1.519, "absorption_edge's_rise_eV": 1.573, "optical_mass_in_electron_masses": 0.246, "unscreened_plasma_energy_eV": 2.49}, "undoped_with_rigid_bands": {"fermi_level_above_the_conduction_edge_eV": 1.501, "absorption_edge's_rise_eV": 1.61, "optical_mass_in_electron_masses": 0.247, "unscreened_plasma_energy_eV": 2.49, "states_at_the_fermi_level_per_eV_cm3": 5e+21}}, "band_at_the_fermi_surface": {"slope_over_the_undoped_band's": 0.98, "at_each_pair_of_k_points": [1.01, 0.97, 0.97, 0.97], "with_only_the_seven_nearest_put_down_to_the_array": 0.91, "with_the_array's_own_slowing": 0.77, "weight_kept_percent": 72, "on_the_dopant_percent": 13.0, "mostly_in_its_shell": "s", "on_the_replaced_atom_when_undoped_percent": 3.3}, "scattering_potential_for_electrons_eV_ang3": 89.0}, "r²SCAN, a meta-GGA": {"k_mesh": "6×6×6, shifted off Γ", "spin": "It was run without spin.", "outcome": "Each dopant gives 1 free electron to the host's conduction band, or 1.1×10²¹ cm⁻³.", "gap_change_eV": -0.088, "conduction_edge": {"shift_eV": -0.16, "weight_kept_percent": 97, "on_the_dopant_percent": 3.9}, "valence_edge": {"shift_eV": -0.071, "weight_kept_percent": 99, "on_the_dopant_percent": 1.0}, "free_electrons": {"with_the_dopant": {"fermi_level_above_the_conduction_edge_eV": 1.377, "fermi_level_above_the_valence_edge_eV": 1.417, "absorption_edge's_rise_eV": 1.389, "optical_mass_in_electron_masses": 0.264, "unscreened_plasma_energy_eV": 2.41}, "undoped_in_a_uniform_background": {"gap_change_eV": -0.015, "fermi_level_above_the_conduction_edge_eV": 1.451, "absorption_edge's_rise_eV": 1.536, "optical_mass_in_electron_masses": 0.254, "unscreened_plasma_energy_eV": 2.45}, "undoped_with_rigid_bands": {"fermi_level_above_the_conduction_edge_eV": 1.45, "absorption_edge's_rise_eV": 1.55, "optical_mass_in_electron_masses": 0.254, "unscreened_plasma_energy_eV": 2.46, "states_at_the_fermi_level_per_eV_cm3": 5.3e+21}, "rigid_bands'_change_with_spin_orbit_coupling": {"fermi_level's_depth_eV": -0.004, "optical_mass_percent": 0}}, "band_at_the_fermi_surface": {"slope_over_the_undoped_band's": 0.96, "at_each_pair_of_k_points": [1.0, 0.96, 0.96, 0.96], "with_only_the_seven_nearest_put_down_to_the_array": 0.9, "with_the_array's_own_slowing": 0.76, "weight_kept_percent": 72, "on_the_dopant_percent": 12.0, "mostly_in_its_shell": "s", "on_the_replaced_atom_when_undoped_percent": 3.4}, "scattering_potential_for_electrons_eV_ang3": 82.0}, "TASK, a meta-GGA made for band gaps": {"k_mesh": "6×6×6, shifted off Γ", "spin": "It was run without spin.", "outcome": "Each dopant gives 1 free electron to the host's conduction band, or 1.1×10²¹ cm⁻³.", "gap_change_eV": -0.135, "conduction_edge": {"shift_eV": -0.202, "weight_kept_percent": 95, "on_the_dopant_percent": 5.4}, "valence_edge": {"shift_eV": -0.068, "weight_kept_percent": 99, "on_the_dopant_percent": 1.0}, "free_electrons": {"with_the_dopant": {"fermi_level_above_the_conduction_edge_eV": 1.277, "fermi_level_above_the_valence_edge_eV": 1.796, "absorption_edge's_rise_eV": 1.26, "optical_mass_in_electron_masses": 0.283, "unscreened_plasma_energy_eV": 2.33}, "undoped_in_a_uniform_background": {"gap_change_eV": -0.037, "fermi_level_above_the_conduction_edge_eV": 1.399, "absorption_edge's_rise_eV": 1.479, "optical_mass_in_electron_masses": 0.27, "unscreened_plasma_energy_eV": 2.38}, "undoped_with_rigid_bands": {"fermi_level_above_the_conduction_edge_eV": 1.391, "absorption_edge's_rise_eV": 1.508, "optical_mass_in_electron_masses": 0.271, "unscreened_plasma_energy_eV": 2.38, "states_at_the_fermi_level_per_eV_cm3": 5.5e+21}}, "band_at_the_fermi_surface": {"slope_over_the_undoped_band's": 0.96, "at_each_pair_of_k_points": [0.98, 0.96, 0.95, 0.95], "with_only_the_seven_nearest_put_down_to_the_array": 0.87, "with_the_array's_own_slowing": 0.66, "weight_kept_percent": 60, "on_the_dopant_percent": 16.0, "mostly_in_its_shell": "s", "on_the_replaced_atom_when_undoped_percent": 3.2}, "scattering_potential_for_electrons_eV_ang3": 100.0, "notes": ["The mass with the dopant is rough, and may change much with the cell, since the band keeps only 60% of its weight at the sampled k-points."]}, "LAK, a meta-GGA made for gaps and bonding": {"k_mesh": "6×6×6, shifted off Γ", "spin": "It was run without spin.", "outcome": "Each dopant gives 1 free electron to the host's conduction band, or 1.1×10²¹ cm⁻³.", "gap_change_eV": -0.103, "conduction_edge": {"shift_eV": -0.17, "weight_kept_percent": 96, "on_the_dopant_percent": 4.8}, "valence_edge": {"shift_eV": -0.068, "weight_kept_percent": 99, "on_the_dopant_percent": 1.1}, "free_electrons": {"with_the_dopant": {"fermi_level_above_the_conduction_edge_eV": 1.228, "fermi_level_above_the_valence_edge_eV": 1.715, "absorption_edge's_rise_eV": 1.227, "optical_mass_in_electron_masses": 0.278, "unscreened_plasma_energy_eV": 2.35}, "undoped_in_a_uniform_background": {"gap_change_eV": -0.014, "fermi_level_above_the_conduction_edge_eV": 1.318, "absorption_edge's_rise_eV": 1.405, "optical_mass_in_electron_masses": 0.269, "unscreened_plasma_energy_eV": 2.39}, "undoped_with_rigid_bands": {"fermi_level_above_the_conduction_edge_eV": 1.318, "absorption_edge's_rise_eV": 1.419, "optical_mass_in_electron_masses": 0.268, "unscreened_plasma_energy_eV": 2.39, "states_at_the_fermi_level_per_eV_cm3": 5.4e+21}}, "band_at_the_fermi_surface": {"slope_over_the_undoped_band's": 0.97, "at_each_pair_of_k_points": [1.0, 0.96, 0.96, 0.96], "with_only_the_seven_nearest_put_down_to_the_array": 0.89, "with_the_array's_own_slowing": 0.71, "weight_kept_percent": 67, "on_the_dopant_percent": 14.0, "mostly_in_its_shell": "s", "on_the_replaced_atom_when_undoped_percent": 3.3}, "scattering_potential_for_electrons_eV_ang3": 85.0, "notes": ["The mass with the dopant is rough, and may change much with the cell, since the band keeps only 67% of its weight at the sampled k-points."]}}, "run_times": ["PBEsol relaxation of a doped cell in VASP, 6 runs (64 atoms): 227 to 458 s each on 8 vCPUs (AMD EPYC).", "r²SCAN relaxation of a doped cell in VASP, 3 runs (64 atoms): 550 to 6,430 s each on 32 vCPUs (AMD EPYC, Intel Xeon).", "r²SCAN relaxation of a doped cell in VASP (32 atoms): 493 s on 8 vCPUs (AMD EPYC).", "r²SCAN bands of the doped cell in VASP (32 atoms): 764 s on 16 vCPUs (AMD EPYC).", "r²SCAN stress of the doped cell in VASP (32 atoms): 880 s on 16 vCPUs (AMD EPYC).", "r²SCAN stress of the undoped cell in VASP (32 atoms): 982 s on 16 vCPUs (AMD EPYC).", "r²SCAN bands of the undoped cell in VASP (32 atoms): 866 s on 16 vCPUs (AMD EPYC).", "r²SCAN bands of the undoped cell with carriers in a uniform background in VASP (32 atoms): 620 s on 16 vCPUs (AMD EPYC).", "TASK bands of the doped cell in VASP (32 atoms): 888 s on 16 vCPUs (AMD EPYC).", "TASK bands of the undoped cell in VASP (32 atoms): 828 s on 16 vCPUs (AMD EPYC).", "TASK bands of the undoped cell with carriers in a uniform background in VASP (32 atoms): 881 s on 16 vCPUs (AMD EPYC).", "LAK bands of the doped cell in VASP (32 atoms): 740 s on 16 vCPUs (AMD EPYC).", "LAK bands of the undoped cell in VASP (32 atoms): 733 s on 16 vCPUs (AMD EPYC).", "LAK bands of the undoped cell with carriers in a uniform background in VASP (32 atoms): 750 s on 16 vCPUs (AMD EPYC).", "HSE06 bands of the doped cell in VASP (32 atoms): 1,835 s on 32 vCPUs (AMD EPYC).", "HSE06 bands of the undoped cell in VASP (32 atoms): 1,824 s on 32 vCPUs (AMD EPYC).", "HSE06 bands of the undoped cell with carriers in a uniform background in VASP (32 atoms): 1,968 s on 32 vCPUs (AMD EPYC)."]}